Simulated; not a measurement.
{"formula": "HfZrFe10", "space_group": "Pmmm", "property": "orbital make-up of the electronic states", "method": {"name": "r²SCAN, with Löwdin's projections of the states", "program": "our DFT code", "known_error": "In our tests on 61 crystals, our DFT code and VASP agreed within 0.05 eV on a centre and 1 point on a share nine times in ten, but another choice of orbitals often changes a share by 10 to 60% of itself, and typically moves a centre by 0.1 eV, or by 0.3 for an early metal's d and 0.7 for a metal's p."}, "notes": ["Our DFT code projects the states on free atoms' orbitals, made orthogonal by Löwdin's method, and our own script averages over energy, so counts and shares are approximate.", "A shell's centre is the mean energy of the middle 80% of its filled states, over all its element's atoms, and its marks are the means around their 10% and 90% points. Its count includes its share of the bonds, so a formally empty shell has one too.", "Energies are from the Fermi level, and states are counted down to −12 eV, or −17 for Hf 5d and Zr 4d. A shell may have gaps between its marks, so its centre is a mean and needn't be a level. Weight in a distant band can pull a mark far out, and the centre too.", "Densities of states are of both spins, and are converged to about 5%, except beside narrow peaks and in dips. Those at the Fermi level are averaged over about 0.1 eV, so beside a steep edge they take in its tail.", "The rest of the states lies in shells that aren't named, such as most elements' outer s, or in no orbital, as between the atoms. Most metals' empty p shells aren't projected on, so their neighbours' counts and shares take in part of that weight.", "These states are calculated without spin–orbit coupling, which would split Hf 5d.", "The remaining notes are on the crystal's structure and ground state.", "r²SCAN puts the magnetic metals Cr, Fe and Co too low in energy beside many of their compounds, so one that has been made can seem unstable, most of all where that element is among its competing phases.", "r²SCAN can give a metal moments that are too large, or that the real one lacks, and can choose the wrong order."], "structure": {"cell": {"a": 3.981, "b": 4.893, "c": 8.479}, "sites": [["Hf", "1a", 0, 0, 0], ["Zr", "1g", 0, 0.5, 0.5], ["Fe", "1d", 0.5, 0, 0.5], ["Fe", "1f", 0.5, 0.5, 0], ["Fe", "2q", 0, 0, 0.332], ["Fe", "2r", 0, 0.5, 0.1654], ["Fe", "4v", 0.5, 0.2491, 0.2483]], "relaxed_in": "r²SCAN", "starting_structure": "a calculated one from the Alexandria database"}, "values": {"filled_shells": {"Hf 5d": {"electrons_per_atom": 3.1, "centre_eV": -2.43, "lower_mark_eV": -4.7, "upper_mark_eV": -0.7}, "Zr 4d": {"electrons_per_atom": 3.1, "centre_eV": -2.32, "lower_mark_eV": -4.5, "upper_mark_eV": -0.7}, "Fe 3d": {"electrons_per_atom": 6.8, "centre_eV": -2.43, "lower_mark_eV": -4.4, "upper_mark_eV": -0.7}}, "states_at_the_fermi_level_per_eV_per_atom": 0.48, "mean_states_per_eV_per_atom_in_ranges_from_the_fermi_level": {"−1.5 to 0 eV": 1.26, "−0.3 to 0 eV": 0.56, "0 to 0.3 eV": 0.5, "0 to 1.5 eV": 0.73}, "shares_at_the_fermi_level_percent": {"Fe 3d": 65, "Zr 4d": 8, "Hf 5d": 7, "the rest": 20}, "states_at_the_fermi_level_per_eV_per_atom_of_its_element": {"Hf 5d": 0.41, "Zr 4d": 0.46, "Fe 3d": 0.37}}, "ground_state": {"method": "r²SCAN", "program": "our DFT code", "energy_above_hull_meV_per_atom": 101, "magnetic_order": "ferrimagnetic"}, "notes_on_the_results": {"notes": ["Within 1.5 eV of the Fermi level the density of states, per eV and atom and averaged over about 0.1 eV, is highest (1.82) at −1.10 eV. Within 1.5 eV of the Fermi level it is lowest (0.46) at +0.50 eV."]}, "run_times": {"this_property": ["Our DFT code, r²SCAN single point with density of states (12 atoms, 315 k-points, 1,904-point k-mesh for the density of states, spin-polarised): 1.7 min on 16 vCPUs (Intel Xeon)."]}}